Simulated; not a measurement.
{"formula": "Cu2As2O7", "space_group": "C2/c", "property": "relaxed structure and formation energy", "method": {"name": "r²SCAN", "program": "dft", "known_error": "On oxides and halides in our tests, it missed measured formation enthalpies by 0.07 eV per atom and volumes by 1% on average. Its competing phases and elements may have used any of our builds. Put on one zero, their energies agreed within 0.13 meV per atom in nine of ten, but about one magnetic run in fifty ended in another state."}, "notes": ["The hull is built from a list of measured and predicted phases of these elements, in the same method. Most of those were relaxed by a learned potential and then loosely by DFT, which in a few left the potential's cell as it was.", "In our tests the cohesive energies of 22 transition metals missed by 0.4 eV per atom on average, and a compound carries its elements' errors in proportion.", "A label such as O1 counts that element's sites, in the structure's order.", "The formation energy is relative to fcc Cu, black As (not its usual form) and O₂ molecules.", "Its gap is called direct or indirect in the zone of the magnetic cell, which is twice as large as the crystal's primitive cell and folds its bands.", "r²SCAN can choose the wrong magnetic order, or give one to a crystal that really has none."], "caution": "Some of these results are doubtful; see the notes after them.", "structure": {"cell": {"a": 7.385, "b": 8.224, "c": 9.829, "beta": 112.04}, "sites": [["Cu", "8f", 0.0333, 0.1836, 0.49], ["As", "8f", 0.1945, 0.4854, 0.7062], ["O", "4e", 0, 0.5849, 0.25], ["O", "8f", 0.1136, -0.0001, 0.6306], ["O", "8f", 0.1575, 0.3413, 0.1151], ["O", "8f", 0.2322, 0.3312, 0.6086]], "relaxed_in": "r²SCAN", "before_relaxation": {"source": "a measured one from the Crystallography Open Database", "space_group": "C2/c", "cell": {"a": 7.237, "b": 8.256, "c": 9.78, "beta": 111.03}, "sites": [["Cu", "8f", 0.0289, 0.1843, 0.4902], ["As", "8f", 0.1998, 0.4894, 0.7055], ["O", "4e", 0, 0.572, 0.25], ["O", "8f", 0.1102, 0.0013, 0.6328], ["O", "8f", 0.169, 0.339, 0.1152], ["O", "8f", 0.2309, 0.3332, 0.6076]]}}, "values": {"formation_energy_eV_per_atom": -1.109, "energy_above_hull_meV_per_atom": 1, "cohesive_energy_eV_per_atom": 4.15, "band_gap_eV": 1.41, "gap_is_direct": true, "least_direct_gap_eV": 1.41, "density_g_per_cm3": 4.67, "volume_Å3_per_atom": 12.58, "magnetic_order": "antiferromagnetic", "kind_of_order_is_decided_in_this_method": true, "net_moment_μB_per_formula_unit": 0.0, "dimensions_of_bonding": 3, "is_polar": false, "nearest_neighbours_Å": {"As–O": 1.65, "Cu–O": 1.91}, "neighbours": {"Cu": "5 O (4 at 1.91 to 1.98 and 1 at 2.28 Å)", "As": "4 O at 1.65 to 1.75 Å [AsO₄ tetrahedron, angles 103 to 116°]", "O1": "2 As at 1.75 Å (141° apart)", "O2": "1 As at 1.70 Å and 2 Cu at 1.97 and 1.98 Å", "O3": "1 As at 1.65 Å and 1 Cu at 1.91 Å (As–O–Cu 145°)", "O4": "1 As at 1.68 Å and 2 Cu at 1.93 and 2.28 Å"}, "shortest_distances_of_other_pairs_Å": {"Cu–Cu": 3.08}, "lowest_mixture_of_other_formulas": [{"formula": "Cu3(AsO4)2", "space_group": "P-1", "share_of_atoms": 0.591, "formation_energy_eV_per_atom": -1.077, "structure_is_from": "the Materials Project"}, {"formula": "CuAs2O6", "space_group": "C2/m", "share_of_atoms": 0.409, "formation_energy_eV_per_atom": -1.157, "structure_is_from": "Alexandria"}], "energy_above_that_mixture_meV_per_atom": 1}, "measured": ["Measured at an unlisted temperature: a = 7.237 Å, b = 8.256 Å, c = 9.780 Å and β = 111.03° (Weil et al., Crystal Growth & Design, 2004; COD 4505377). The relaxed volume is 1.4% larger. In the measured cell, the relaxed fractional coordinates put every atom within 0.11 Å of its measured place.", "The measured magnetic order is antiferromagnetic, down to 2 K, by magnetisation and specific heat, on a single crystal (Arango et al., arXiv:1110.0447, 2011).", "The measured Néel temperature is about 10 K, from the magnetic susceptibility, on a single crystal (Arango et al., arXiv:1110.0447, 2011).", "The measured direction of the moments is along the 8.26 Å axis, at 2 K, from the magnetic susceptibility, on a single crystal (Arango et al., arXiv:1110.0447, 2011).", "A real order can be non-collinear, or repeat over a longer distance than any of the few arrangements that are calculated.", "Measured on Cu2As2O7 (monoclinic): density 4.67 g/cm³.", "Measured: volume 12.40 Å³/atom (293 K, diffraction)."], "notes_on_the_results": {"notes": ["DFT reaches this structure both by itself and after a learned potential has taken the relaxation's first steps. No distortion of lower symmetry was looked for, except any that an order of spins or orbitals brings, so the crystal may be unstable against one.", "Through its 5 O, Cu shares edges with 2 Cu, and corners with 5 As. Through its 4 O, As shares corners with 5 Cu and 1 As (As–O–As 141°).", "Another structure of this formula, one from the Materials Project in space group C2/m, lies 11 meV per atom above the crystal.", "Without a U, the gap in r²SCAN of a compound with moments on an open d shell can be several times too narrow."]}, "run_times": {"relaxation_and_ground_state": ["The learned potential PET-MAD, first guess at the structure, which DFT may not use (22 atoms): 11 s on 4 vCPUs (Intel Xeon).", "r²SCAN single point, 2 runs (22 atoms): 13 s (72 k-points, light settings) and 18 s (30 k-points, spin-polarised) on 4 vCPUs (AMD EPYC).", "r²SCAN single point, 17 runs (spin-polarised): from 7 s (22 atoms, 72 k-points, light settings) to 30 s (44 atoms, 72 k-points) on 16 vCPUs (AMD EPYC), summing to 4.0 min.", "r²SCAN relaxation, 3 runs (spin-polarised): from 18 s (22 atoms, 45 k-points, 6 steps) to 30 s (22 atoms, 72 k-points, 9 steps) on 16 vCPUs (AMD EPYC), summing to 77 s.", "r²SCAN single point with band energies, 3 runs (44 atoms, 72 k-points, spin-polarised): from 26 s (bands at 12 k-points) to 80 s (bands at 88 k-points) on 16 vCPUs (AMD EPYC), summing to 2.5 min.", "Together these used 2.1 vCPU-hours."]}}